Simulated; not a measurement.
{"formula": "GaGeO3", "space_group": "P-31m", "property": "point defect", "of": {"defect": "Ge vacancy"}, "method": {"name": "r²SCAN supercell at one k-point, searched from several starting structures in PBEsol, corrected for its size, and set against HSE06's band edges", "program": "VASP 6.6.1, with our DFT code for the band edges and the permittivity, and pydefect 0.10.1 for the correction"}, "notes": ["Charges from +4 to −4 were calculated, in a supercell of 80 atoms whose images lie 9.9 Å apart. There, at one mean-value k-point, away from Γ, VASP relaxed 36 defect structures with PBEsol, and then, with r²SCAN, the best at each charge that the defect held. A relaxation stops, often at its first step in the second functional, once it is predicted to gain under 4 meV more in the first or 8 meV in the second, and that gain is counted. One that runs out of steps may have up to 50 meV left. The size correction (after Kumagai and Oba) uses a static permittivity of 8.2 to 11.0 by axis.", "Each charge's spin was chosen at a k-point that splits degenerate levels, and in PBEsol unless another came close there, so a higher one may be the true one. Only the nearest neighbours are listed, so longer bonds may be left out.", "The remaining notes are on the crystal's structure and ground state.", "The gap in r²SCAN is typically 20 to 30% too narrow, by our tests."], "caution": "Some of these results are doubtful; see the notes after them.", "values": {"stable_charges": null, "transition_levels": null, "formation_energy_with_fermi_level_at_valence_band_top_eV": null, "formation_energy_with_fermi_level_in_mid_gap_eV": null}, "structure": {"cell": {"a": 4.956, "c": 5.845}, "sites": [["Ga", "2c", "1/3", "2/3", 0], ["Ge", "2e", 0, 0, 0.2933], ["O", "6k", 0.3378, 0, 0.1868]], "relaxed_in": "r²SCAN", "starting_structure": "a calculated one from the Alexandria database"}, "ground_state": {"method": "r²SCAN", "program": "our DFT code", "energy_above_hull_meV_per_atom": 44, "magnetic_order": "none"}, "notes_on_the_results": {"notes": ["The band edges are HSE06's, by our DFT code, 3.9 eV apart. Aligned by the mean electrostatic potential, HSE06's valence-band top lies 0.60 eV below r²SCAN's, and its conduction-band bottom 0.32 eV above r²SCAN's, whose gap is 3.01 eV with the supercell's settings. Unless it is said below, a deep level stays put while those edges move, so its depth changes by that edge's shift.", "The defect's levels aren't settled, since at a charge of +4 a run didn't finish or didn't settle.", "The study goes on without counting those runs of the defect, so none of the numbers below is settled. As the Fermi level rises through the gap, the defect's charge goes from +3 to +1, then 0, then −1, then −3, then −4. (+3/+1) lies 0.08 eV above the valence-band top and 3.84 eV below the conduction-band bottom. It takes more than one electron at once, but there the charge +2 lies 0.03 eV higher, so near that a negative U isn't shown. (+1/0) lies 1.54 eV above the valence-band top and 2.39 eV below the conduction-band bottom. (0/−1) lies 2.22 eV above the valence-band top and 1.70 eV below the conduction-band bottom. (−1/−3) lies 3.01 eV above the valence-band top and 0.91 eV below the conduction-band bottom. It takes more than one electron at once, but there the charge −2 lies 0.04 eV higher, so near that a negative U isn't shown. (−3/−4) lies 3.36 eV above the valence-band top and 0.56 eV below the conduction-band bottom.", "At a charge of 0, one O atom nearby moves 2.0 Å, into the empty site, and then has 1 O at 1.49 Å. At a charge of −1, with one unpaired electron and 92% of the atoms' spin on two O, one O atom nearby moves 1.8 Å, into the empty site, and then has 1 Ge at 1.74 Å, while one other O atom moves 0.9 Å away from the site, and 4 atoms have between them formed 2 Ge–O bonds of 1.74 to 2.05 Å. At a charge of +1, with one unpaired electron and 70% of the atoms' spin on one O, one O atom nearby moves 2.0 Å, into the empty site, and then has 1 O at 1.46 Å. At a charge of −3, with one unpaired electron and 47% of the atoms' spin on one Ge, its 3 nearest O (at first 1.79 Å away) move by up to 0.7 Å outwards, and 4 atoms have between them formed 2 Ge–O bonds of 1.96 to 2.22 Å. At a charge of +3, with one unpaired electron and 93% of the atoms' spin on three O, one O atom nearby moves 2.1 Å, into the empty site, and then has 2 O at 1.37 to 1.39 Å.", "Formation energy, not settled: 7.38 eV with the Fermi level in mid-gap (5.68 eV at the valence-band top and 3.29 eV at the conduction-band bottom), under the conditions of growth that favour the defect most, with a chemical potential, counted from the element at 0 K, of 0.00 eV for Ge, in equilibrium with elemental Ge. These energies put the crystal 44 meV per atom above its competing phases of other formulas, so it is taken as level with them, which narrows the chemical potentials' range or fixes them.", "At a charge of −1 the defect can capture a hole from the valence-band top, which frees 2.22 eV. Its luminescence isn't settled, since its levels aren't, so these numbers are only for information. The atoms then move, by 6.4 amu^½ Å in mass-weighted distance, and give 1.87 eV to phonons, so the emission peaks at 0.35 eV. Of that relaxation, 0.26 eV is the correction for the cell's size, mostly for the ions' polarisation beyond it. The motion and its forces are only those within the cell. By the forces that set off that motion, the phonons' mean energy is 28 meV, and so the Huang–Rhys factor is 67. That makes the band 0.54 eV wide at half its height in the cold, and 0.77 eV at 300 K. The two states' parabolas cross 0.02 eV up, which is the classical barrier to capture without light. Any error in HSE06's gap passes into these energies.", "At a charge of +4 at least one starting structure didn't settle, or rearranged the whole cell, and is left out. The spin isn't settled, since with two unpaired electrons the charge of 0 lies only about 0.09 eV higher than with none. That near the valence-band top, and at so high a charge, (+3/+1) may not lie in the gap at all, given the error of the correction for the cell's size."], "on_the_method": {"known_error": "This sort of defect wasn't checked systematically, but donors' levels deeper than 0.1 eV were 0.4 eV from measured ones on average, and anion vacancies' 0.6 eV; formation energies were 0.5 eV off for Schottky and Frenkel pairs, nearly all in halides, and a like calculation of neutral oxygen vacancies was 0.8 eV off."}}, "run_times": {"this_property": ["Our DFT code, r²SCAN single point (10 atoms, 81 k-points): 6 s on 4 vCPUs (Intel Xeon Platinum 8259CL).", "Our DFT code, HSE06 single point with band energies (10 atoms, 81 k-points, bands at 2 k-points): 30 s on 16 vCPUs (AMD EPYC).", "Our DFT code, r²SCAN single point with band energies (10 atoms, 180 k-points, bands at 4 k-points): 7 s on 4 vCPUs (AMD EPYC).", "Our DFT code, r²SCAN DFPT Γ-point phonons, permittivity and Born charges with their ground state (10 atoms, 81 k-points, further k-points of its own for the field's response): 43 s on 4 vCPUs (AMD EPYC 9R45).", "pydefect, finite-size charge corrections, 40 runs: 2 to 3 s each on 4 vCPUs (AMD EPYC), summing to 96 s.", "Its runs, timed or not, include those on the perfect crystal, and any on an element, but not those behind its hull of competing phases."]}}